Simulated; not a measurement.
{"formula": "SrNp(PO4)2", "space_group": "Cmce", "property": "orbital make-up of the electronic states", "method": {"name": "r²SCAN+U (U = 1 eV on Np), with Löwdin's projections of the states", "program": "dft", "known_error": "We haven't tested it with a U on an f shell, and without a U another choice of orbitals often changes a share by 10 to 60% of itself, and typically moves a centre by 0.1 eV, or by 0.3 for an early metal's d and 0.7 for a metal's p."}, "notes": ["The DFT code projects the states on free atoms' orbitals, made orthogonal by Löwdin's method, and our own script averages over energy, so counts and shares are approximate.", "A shell's centre is the mean energy of the middle 80% of its filled states, over all its element's atoms, and its marks are the means around their 10% and 90% points. Its count includes its share of the bonds, so a formally empty shell has one too.", "What a shell has below the lowest energy that is counted, as in the 2s bands of N, O and F, is left out, so its count can be short.", "Energies are from the valence-band top, and states are counted down to −12 eV. A shell may have gaps between its marks, so its centre is a mean and needn't be a level. Weight in a distant band can pull a mark far out, and the centre too.", "The U lowers the filled states of the shell that it acts on and raises the empty ones, so these figures depend on its size.", "In reality the 5f states of Np are much changed by spin–orbit coupling and by correlation, which are left out, so their figures are only a rough guide.", "The shares of the highest filled and the lowest empty state are means over any states that are degenerate with them. Those within 0.3 eV can differ, since a flatter band nearby can outweigh that state.", "The rest of the states lies in shells that aren't named, such as most elements' outer s, or in no orbital, as between the atoms. Most metals' empty p shells aren't projected on, so their neighbours' counts and shares take in part of that weight.", "The empty d shell of Sr is projected on for the shares, and not for the counts.", "The d shells of Sr and Np are wide enough to take in part of the neighbours' states, so their weight in the filled states can be too high.", "The remaining notes are on the crystal's structure and ground state.", "The ground state's moments on neptunium are the spins alone, without the orbital moments that spin–orbit coupling brings. The real moments on neptunium, and their order, may be quite different, or they may vanish.", "With spin–orbit coupling a gap in r²SCAN+U is usually too narrow, so it needn't be nearer the real one than the gap without.", "r²SCAN+U can choose the wrong magnetic order, or give one to a crystal that really has none."], "caution": "The crystal's structure or ground state is in some doubt; see the notes after the results.", "values": {"filled_shells": {"Np 6d": {"electrons_per_atom": 1.4, "centre_eV": -4.43, "lower_mark_eV": -7.3, "upper_mark_eV": -1.8}, "Np 5f": {"electrons_per_atom": 3.6, "centre_eV": -0.81, "lower_mark_eV": -3.3, "upper_mark_eV": -0.1}, "P 3p": {"electrons_per_atom": 1.0, "centre_eV": -5.37, "lower_mark_eV": -6.1, "upper_mark_eV": -3.4}, "O 2p": {"electrons_per_atom": 5.0, "centre_eV": -3.04, "lower_mark_eV": -6.2, "upper_mark_eV": -0.9}}, "shares_within_0.3_eV_of_the_valence_band_top_percent": {"Np 5f": 68, "O 2p": 29, "Np 6d": 1, "the rest": 1}, "shares_within_0.3_eV_of_the_conduction_band_bottom_percent": {"Np 5f": 90, "O 2p": 7, "Np 6d": 1, "P 3p": 1, "the rest": 2}, "shares_of_the_highest_filled_state_percent": {"Np 5f": 62, "O 2p": 36, "the rest": 1}, "shares_of_the_lowest_empty_state_percent": {"Np 5f": 92, "O 2p": 4, "Np 6d": 1, "P 3p": 1, "the rest": 1}, "other_spins_edge_below_the_valence_band_top_eV": 0.45, "other_spins_edge_above_the_conduction_band_bottom_eV": 0.88, "top_and_bottom_have_opposite_spins": false}, "structure": {"cell": {"a": 10.535, "b": 8.965, "c": 13.306}, "sites": [["Sr", "8e", 0.25, 0.0186, 0.25], ["Np", "8f", 0, 0.2276, 0.0925], ["P", "8d", 0.2736, 0, 0], ["P", "8f", 0, 0.1805, 0.8179], ["O", "8f", 0, 0.0086, 0.8132], ["O", "8f", 0, 0.2355, 0.9263], ["O", "16g", 0.116, 0.2368, 0.7583], ["O", "16g", 0.143, 0.0818, 0.5775], ["O", "16g", 0.1906, 0.1051, 0.0633]], "relaxed_in": "r²SCAN+U (U = 1 eV on Np)", "starting_structure": "a calculated one from the Materials Project"}, "ground_state": {"method": "r²SCAN+U", "program": "dft", "energy_above_hull_meV_per_atom": 0, "magnetic_order": "ferromagnetic", "kind_of_order_is_decided_in_this_method": false}, "notes_on_the_results": {"notes": ["The remaining notes are on the crystal's structure and ground state.", "The magnetic order is undecided, since the lowest states are too close to rank with confidence.", "The gap depends on the order: in r²SCAN+U and on the same k-points, another state, with opposed spins and no net moment, has a gap that is 0.09 eV wider.", "An order of the f orbitals shifts atoms by up to 0.03 Å, which is averaged out in the structure that is given.", "The electrons with a U may settle in several states, and this is the lowest that a search found in this cell.", "The ground state's band edges weren't searched for again with spin–orbit coupling, so its gap with that may be too wide."]}, "run_times": {"this_property": ["r²SCAN+U single point with density of states, 2 runs (48 atoms, 48 k-points, 320-point k-mesh for the density of states, spin-polarised): 12 to 13 min each on 16 vCPUs (AMD EPYC).", "Of these, the runs added for the analysis of the shells (methods run: r²SCAN+U) used 3.4 vCPU-hours.", "Of these, the runs added for the analysis of the band edges (methods run: r²SCAN+U) used 3.2 vCPU-hours.", "A calculation may also rest on runs that weren't added for it."]}}